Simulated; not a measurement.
{"formula": "BaCo2AsP", "space_group": "I4mm", "property": "Bader charges", "method": {"name": "r²SCAN, with Bader's analysis of the density", "program": "our DFT code", "known_error": "In our tests on over 100 crystals, our DFT code's and VASP's mean charges of an element differed by 0.01 e in the median, and by about 0.3 e at most, in perchlorates, where our DFT code's match a calculation with all the electrons."}, "notes": ["A Bader charge is not an oxidation state: in a salt it's usually smaller, and in an alloy it also counts how the atoms share the space.", "Our own script averages the atoms' charges, and gives any maximum of the density on a bond between two like atoms of a non-metal or metalloid to those atoms.", "Electrons between the atoms, as in an electride, count as an atom's unless the density has a maximum there.", "The remaining notes are on the crystal's structure and ground state.", "r²SCAN puts the magnetic metals Cr, Fe and Co too low in energy beside many of their compounds, so one that has been made can seem unstable, most of all where that element is among its competing phases.", "r²SCAN can give a metal moments that are too large, or that the real one lacks, and can choose the wrong order."], "caution": "The crystal's structure or ground state is in some doubt; see the notes after the results.", "structure": {"cell": {"a": 3.879, "c": 12.451}, "sites": [["Ba", "2a", 0, 0, 0], ["Co", "4b", 0, 0.5, 0.24], ["As", "2a", 0, 0, 0.3409], ["P", "2a", 0, 0, 0.6581]], "relaxed_in": "r²SCAN", "starting_structure": "a calculated one from the Open Quantum Materials Database"}, "values": {"mean_charges_e": {"Ba": 1.3, "Co": 0.13, "As": -0.73, "P": -0.82}, "mean_basin_volumes_Å3": {"Ba": 25.4, "Co": 12.4, "As": 22.9, "P": 20.6}}, "ground_state": {"method": "r²SCAN", "program": "our DFT code", "energy_above_hull_meV_per_atom": 49, "magnetic_order": "ferromagnetic", "kind_of_order_is_decided_in_this_method": false}, "repeats": [{"of": "Bader's analysis", "report": ["The program critic2 divided VASP's r²SCAN density of our DFT code's structure among the atoms by Bader's method.", "Bader charges, in e, as each element's mean: Ba +1.30, Co +0.12, As −0.73 and P −0.82."]}], "notes_on_the_results": {"notes": ["The remaining notes are on the crystal's structure and ground state.", "The magnetic order is undecided, since the lowest states are too close to rank with confidence."]}, "run_times": {"this_property": ["Our DFT code, r²SCAN single point with Bader charges (5 atoms, 1,024 k-points, spin-polarised): 79 s on 4 vCPUs (Intel Xeon)."]}}